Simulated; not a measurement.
{"formula": "Ca2UO5", "space_group": "P2_1/c", "property": "refractive index and optical absorption", "method": {"name": "r²SCAN by independent particles, moved to HSE06's gap, without excitons, local fields, phonons or spin–orbit coupling", "program": "dft", "known_error": "In our tests on 54 crystals with direct gaps over 1.2 eV, it missed the refractive index measured below the gap by 3% on average, while Abbe numbers were about a quarter too high, and absorption near the edge was often only half the measured."}, "notes": ["The onsets share the error of HSE06's gap. In our three tests on gaps that end in an empty f level, HSE06 without spin–orbit coupling lay 0 to 1.1 eV above the measured optical gap.", "Coordinates of k are in the reciprocal axes of the conventional cell.", "The remaining notes are on the crystal's structure and ground state.", "Where empty 5f levels set the gap, that in r²SCAN can be far narrower than a hybrid functional's, and we haven't tested it against measurement.", "With spin–orbit coupling a gap in r²SCAN is usually too narrow, so it needn't be nearer the real one than the gap without."], "caution": "Some of these results are doubtful; see the notes after them.", "values": {"refractive_index_at_long_wavelengths": 1.94, "electronic_permittivity": 3.76, "refractive_index_at_589_nm": 1.98, "refractive_index_at_589_nm_by_polarisation": {"at 9° from a": 1.91, "along b": 2.01, "nearly perpendicular to the ab plane": 2.02}, "birefringence_at_long_wavelengths": 0.11, "birefringence_at_589_nm": 0.113, "abbe_number": 32, "onset_of_direct_absorption_at_1_per_μm_eV": 4.57, "onset_above_band_gap_eV": 0.52, "onset_of_direct_absorption_at_10_per_μm_eV": 4.9, "direct_absorption_at_589_nm_per_μm": 0, "efficiency_of_an_ideal_solar_cell_0.5_μm_thick_by_direct_absorption_percent": 0.0}, "structure": {"cell": {"a": 7.895, "b": 5.453, "c": 11.4, "beta": 108.18}, "sites": [["Ca", "4e", 0.1531, 0.007, 0.3617], ["Ca", "4e", 0.3465, 0.5594, 0.182], ["U", "2a", 0, 0, 0], ["U", "2b", 0.5, 0, 0], ["O", "4e", 0.0531, 0.6715, 0.6733], ["O", "4e", 0.1174, 0.1929, 0.5706], ["O", "4e", 0.2497, 0.6836, 0.5032], ["O", "4e", 0.3788, 0.219, 0.8561], ["O", "4e", 0.4826, 0.7445, 0.8679]], "relaxed_in": "r²SCAN", "starting_structure": "a calculated one from the Materials Project"}, "ground_state": {"method": "r²SCAN", "program": "dft", "energy_above_hull_meV_per_atom": 26, "magnetic_order": "none"}, "notes_on_the_results": {"notes": ["Every transition is moved up by 1.68 eV, which makes the least direct gap 4.10 eV, as in HSE06. The band gap in HSE06 is 4.05 eV, and without phonons nothing is absorbed between the two.", "The transition across r²SCAN's least direct gap, at the zone-boundary point k = (0.5, 0.5, −0.5), is forbidden or nearly so: its Kane energy 2|p|²/m is under 0.01 eV. No transition at that point up to 3.0 eV higher has a mean Kane energy of 1 eV.", "Direct absorption that is under 1 per μm, but can still matter in a thick piece, begins at the least direct gap of 4.10 eV.", "Some polarisation reaches 1 per μm at 4.31 eV, and at 4.60 eV all of them do, a spread of 0.30 eV.", "Up to 11 eV, the mean ε₂, smoothed, has peaks of 2.8 at 5.6 eV, 4.2 at 8.2 eV and 4.4 at 10.5 eV.", "With an empty 5f shell, the real absorption can begin far under HSE06's gap. UO₃'s begins about 1 eV under it (Wei et al., Chem. Sci. 16, 6744, 2025), and uranyl salts absorb from 2.5 eV (Skrodzki et al., Sci. Rep. 8, 11629, 2018), though our HSE06 gives UO₂F₂ a gap of 5.0 eV. If p, d or f levels of uranium form a band edge, spin–orbit coupling mixes them, which can brighten a weak or forbidden transition, though not one that parity forbids, and can shrink the spread between polarisations. r²SCAN misplaces the f levels of uranium, so the transitions from or to them are unreliable.", "Spin–orbit coupling, which is left out, narrows the least direct gap by 0.34 eV, and may move the onsets by as much."]}, "run_times": {"this_property": ["HSE06 single point with band energies (32 atoms, 30 k-points, bands at 2 k-points): 3.2 min on 32 vCPUs (AMD EPYC).", "r²SCAN single point with independent-particle optics, 2 runs (32 atoms, 36 k-points): 17 s (1 k-point for the optics, 134 empty bands) and 3.6 min (187 empty bands) on 16 vCPUs (AMD EPYC).", "Together these used 2.7 vCPU-hours."]}}